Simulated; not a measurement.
{"formula": "K2ZnSi2O6", "space_group": "C222_1", "property": "Raman spectrum", "method": {"name": "harmonic modes at Γ, from force constants, Born charges and Raman tensors by perturbation theory in r²SCAN, with Placzek's formula for a powder's areas at 532 nm and 300 K, off resonance", "program": "The DFT code, with our own scripts for the modes, their symmetries and their areas", "known_error": "In our tests on 40 insulators, half of 110 measured Raman lines were met within 1.4%, and nine in ten within 7%; the line of largest area was the one that is measured strongest in 8 of 10 crystals (whose spectra we took from memory), and no efficiency was set against a measured one."}, "notes": ["Strongest means of largest area. Widths aren't calculated, and a narrow line may stand taller.", "Only a few kinds of bond are examined in naming a mode's motion, so it may also stretch others.", "Stability away from Γ wasn't calculated.", "The remaining notes are on the crystal's structure and ground state.", "The gap in r²SCAN is typically 20 to 30% too narrow, by our tests."], "values": {"lines_allowed_by_symmetry": 63, "strongest_line_cm-1": 407, "strongest_line_percent_of_area": 23, "strongest_line_efficiency_1e-9_per_cm_per_sr": 21, "total_efficiency_1e-9_per_cm_per_sr": 91, "lines": [{"frequency_cm-1": 40, "symmetry": "B1", "area_percent_of_strongest": null, "kinetic_energy_and_motion": "O 42%, K 22%, Zn 20%"}, {"frequency_cm-1": 67, "symmetry": "B1", "area_percent_of_strongest": 16, "kinetic_energy_and_motion": "K 62%, O 34%"}, {"frequency_cm-1": 75, "symmetry": "A", "area_percent_of_strongest": 6, "kinetic_energy_and_motion": "O 42%, Zn 33%, Si 16%"}, {"frequency_cm-1": 95, "symmetry": "B3", "area_percent_of_strongest": 1, "kinetic_energy_and_motion": "K 80%"}, {"frequency_cm-1": 96, "symmetry": "A", "area_percent_of_strongest": 12, "kinetic_energy_and_motion": "K 91%"}, {"frequency_cm-1": 96, "symmetry": "B2", "area_percent_of_strongest": 2, "kinetic_energy_and_motion": "K 79%"}, {"frequency_cm-1": 99, "symmetry": "B3", "area_percent_of_strongest": "<1", "kinetic_energy_and_motion": "K 70%, O 19%"}, {"frequency_cm-1": 118, "symmetry": "B1", "area_percent_of_strongest": 2, "kinetic_energy_and_motion": "O 54%, K 41%"}, {"frequency_cm-1": 118, "symmetry": "A", "area_percent_of_strongest": 2, "kinetic_energy_and_motion": "K 95%"}, {"frequency_cm-1": 119, "symmetry": "B1", "area_percent_of_strongest": 2, "kinetic_energy_and_motion": "K 36%, Zn 34%, O 26%"}, {"frequency_cm-1": 128, "symmetry": "B2", "area_percent_of_strongest": 2, "kinetic_energy_and_motion": "K 55%, O 42%"}, {"frequency_cm-1": 128, "symmetry": "B3", "area_percent_of_strongest": 6, "kinetic_energy_and_motion": "K 37%, O 36%, Zn 20%"}, {"frequency_cm-1": 130, "symmetry": "B2", "area_percent_of_strongest": 1, "kinetic_energy_and_motion": "K 44%, O 41%"}, {"frequency_cm-1": 134, "symmetry": "B3", "area_percent_of_strongest": 5, "kinetic_energy_and_motion": "Zn 53%, O 37%"}, {"frequency_cm-1": 142, "symmetry": "A", "area_percent_of_strongest": "<1", "kinetic_energy_and_motion": "K 88%"}, {"frequency_cm-1": 143, "symmetry": "B1", "area_percent_of_strongest": 3, "kinetic_energy_and_motion": "K 56%, O 24%, Si 16%"}, {"frequency_cm-1": 148, "symmetry": "B1", "area_percent_of_strongest": 2, "kinetic_energy_and_motion": "K 37%, O 36%, Zn 22%"}, {"frequency_cm-1": 156, "symmetry": "B2", "area_percent_of_strongest": "<1", "kinetic_energy_and_motion": "K 70%, O 16%"}, {"frequency_cm-1": 163, "symmetry": "B3", "area_percent_of_strongest": "<1", "kinetic_energy_and_motion": "K 78%"}, {"frequency_cm-1": 174, "symmetry": "A", "area_percent_of_strongest": 9, "kinetic_energy_and_motion": "O 47%, Zn 32%"}, {"frequency_cm-1": 180, "symmetry": "B2", "area_percent_of_strongest": 1, "kinetic_energy_and_motion": "O 46%, K 22%, Zn 21%"}, {"frequency_cm-1": 205, "symmetry": "B3", "area_percent_of_strongest": "<1", "kinetic_energy_and_motion": "O 62%, Zn 28%"}, {"frequency_cm-1": 207, "symmetry": "A", "area_percent_of_strongest": 5, "kinetic_energy_and_motion": "O 73%"}, {"frequency_cm-1": 210, "symmetry": "B1", "area_percent_of_strongest": "<1", "kinetic_energy_and_motion": "O 35%, Zn 31%, K 18%"}, {"frequency_cm-1": 227, "symmetry": "B2", "area_percent_of_strongest": 2, "kinetic_energy_and_motion": "O 78%"}, {"frequency_cm-1": 228, "symmetry": "B1", "area_percent_of_strongest": 2, "kinetic_energy_and_motion": "O 46%, Zn 37%, Si 16%"}, {"frequency_cm-1": 258, "symmetry": "A", "area_percent_of_strongest": 10, "kinetic_energy_and_motion": "O 86%"}, {"frequency_cm-1": 259, "symmetry": "B3", "area_percent_of_strongest": "<1", "kinetic_energy_and_motion": "O 72%, Zn 24%"}, {"frequency_cm-1": 297, "symmetry": "B1", "area_percent_of_strongest": "<1", "kinetic_energy_and_motion": "O 85%"}, {"frequency_cm-1": 322, "symmetry": "B3", "area_percent_of_strongest": "<1", "kinetic_energy_and_motion": "O 62%, Si 31%"}, {"frequency_cm-1": 329, "symmetry": "B2", "area_percent_of_strongest": 1, "kinetic_energy_and_motion": "O 72%"}, {"frequency_cm-1": 362, "symmetry": "B3", "area_percent_of_strongest": "<1", "kinetic_energy_and_motion": "O 76%, Si 23%"}, {"frequency_cm-1": 374, "symmetry": "B2", "area_percent_of_strongest": "<1", "kinetic_energy_and_motion": "O 74%, Si 24%"}, {"frequency_cm-1": 377, "symmetry": "B1", "area_percent_of_strongest": 2, "kinetic_energy_and_motion": "O 85%"}, {"frequency_cm-1": 378, "symmetry": "A", "area_percent_of_strongest": 4, "kinetic_energy_and_motion": "O 66%, Si 26%"}, {"frequency_cm-1": 399, "symmetry": "B3", "area_percent_of_strongest": "<1", "kinetic_energy_and_motion": "O 72%, Si 19%"}, {"frequency_cm-1": 407, "symmetry": "A", "area_percent_of_strongest": 100, "kinetic_energy_and_motion": "O 87%"}, {"frequency_cm-1": 441, "symmetry": "B2", "area_percent_of_strongest": 4, "kinetic_energy_and_motion": "O 73%, Si 25%"}, {"frequency_cm-1": 451, "symmetry": "B1", "area_percent_of_strongest": "<1", "kinetic_energy_and_motion": "O 70%, Si 27%"}, {"frequency_cm-1": 465, "symmetry": "B3", "area_percent_of_strongest": "<1", "kinetic_energy_and_motion": "O 75%, Si 18%"}, {"frequency_cm-1": 487, "symmetry": "A", "area_percent_of_strongest": 32, "kinetic_energy_and_motion": "O 88%"}, {"frequency_cm-1": 487, "symmetry": "B1", "area_percent_of_strongest": "<1", "kinetic_energy_and_motion": "O 65%, Si 28%"}, {"frequency_cm-1": 499, "symmetry": "B2", "area_percent_of_strongest": 2, "kinetic_energy_and_motion": "O 82%"}, {"frequency_cm-1": 512, "symmetry": "B1", "area_percent_of_strongest": "<1", "kinetic_energy_and_motion": "O 68%, Si 28%"}, {"frequency_cm-1": 533, "symmetry": "B2", "area_percent_of_strongest": 1, "kinetic_energy_and_motion": "O 79%, Si 19%"}, {"frequency_cm-1": 548, "symmetry": "A", "area_percent_of_strongest": 64, "kinetic_energy_and_motion": "O 81%, Si 17%"}, {"frequency_cm-1": 581, "symmetry": "B3", "area_percent_of_strongest": "<1", "kinetic_energy_and_motion": "O 71%, Si 24%"}, {"frequency_cm-1": 682, "symmetry": "B2", "area_percent_of_strongest": 2, "kinetic_energy_and_motion": "O 54%, Si 46%"}, {"frequency_cm-1": 700, "symmetry": "A", "area_percent_of_strongest": 46, "kinetic_energy_and_motion": "O 70%, Si 30%"}, {"frequency_cm-1": 720, "symmetry": "B3", "area_percent_of_strongest": "<1", "kinetic_energy_and_motion": "O 62%, Si 38%; stretches Si–O"}, {"frequency_cm-1": 755, "symmetry": "A", "area_percent_of_strongest": 1, "kinetic_energy_and_motion": "Si 79%, O 21%; stretches Si–O"}, {"frequency_cm-1": 850, "symmetry": "B1", "area_percent_of_strongest": "<1", "kinetic_energy_and_motion": "O 77%, Si 22%; stretches Si–O"}, {"frequency_cm-1": 900, "symmetry": "B1", "area_percent_of_strongest": 2, "kinetic_energy_and_motion": "O 84%, Si 16%; stretches Si–O"}, {"frequency_cm-1": 930, "symmetry": "B3", "area_percent_of_strongest": "<1", "kinetic_energy_and_motion": "O 69%, Si 31%; stretches Si–O"}, {"frequency_cm-1": 931, "symmetry": "B2", "area_percent_of_strongest": 4, "kinetic_energy_and_motion": "O 70%, Si 30%; stretches Si–O"}, {"frequency_cm-1": 958, "symmetry": "B2", "area_percent_of_strongest": "<1", "kinetic_energy_and_motion": "O 72%, Si 28%; stretches Si–O"}, {"frequency_cm-1": 977, "symmetry": "A", "area_percent_of_strongest": 31, "kinetic_energy_and_motion": "O 60%, Si 40%; stretches Si–O"}, {"frequency_cm-1": 984, "symmetry": "B1", "area_percent_of_strongest": 3, "kinetic_energy_and_motion": "O 57%, Si 43%; stretches Si–O"}, {"frequency_cm-1": 985, "symmetry": "B3", "area_percent_of_strongest": "<1", "kinetic_energy_and_motion": "O 56%, Si 44%; stretches Si–O"}, {"frequency_cm-1": 990, "symmetry": "B2", "area_percent_of_strongest": "<1", "kinetic_energy_and_motion": "O 56%, Si 44%; stretches Si–O"}, {"frequency_cm-1": 994, "symmetry": "A", "area_percent_of_strongest": 34, "kinetic_energy_and_motion": "O 62%, Si 38%; stretches Si–O"}, {"frequency_cm-1": 1005, "symmetry": "B1", "area_percent_of_strongest": "<1", "kinetic_energy_and_motion": "O 81%, Si 19%; stretches Si–O"}, {"frequency_cm-1": 1041, "symmetry": "B3", "area_percent_of_strongest": "<1", "kinetic_energy_and_motion": "O 78%, Si 22%; stretches Si–O"}], "optical_modes_by_where_symmetry_allows_them": {"Raman": "15A", "Raman and infrared": "17B1 + 15B2 + 16B3"}, "mean_electronic_permittivity": 2.55}, "structure": {"cell": {"a": 6.297, "b": 9.543, "c": 10.438}, "sites": [["K", "8c", 0.1089, 0.1736, 0.4248], ["Zn", "4b", 0, 0.8057, 0.25], ["Si", "8c", 0.1528, 0.4835, 0.637], ["O", "4a", 0.4844, 0, 0], ["O", "4b", 0, 0.451, 0.25], ["O", "8c", 0.1385, 0.0794, 0.8765], ["O", "8c", 0.2006, 0.3208, 0.6644]], "relaxed_in": "r²SCAN", "starting_structure": "a measured one from the Crystallography Open Database"}, "ground_state": {"method": "r²SCAN", "program": "dft", "energy_above_hull_meV_per_atom": 0, "magnetic_order": "none"}, "notes_on_the_results": {"notes": ["Its lines under 50 cm⁻¹ aren't counted among the strongest, in the shares or in the efficiencies. They lie close to the laser's own line, and their areas go nearly as the inverse square of an unsure frequency. As calculated, and in percent of the strongest line above 50 cm⁻¹, the area is 10 at 40 cm⁻¹.", "In the vibration at 407 cm⁻¹, with the largest move of an atom taken as 0.1 Å, the first-order changes of length include 0.00 to +0.07 Å for Zn–O (1.92 to 1.96 Å long, and changing most at 1.92) and −0.08 to +0.04 Å for K–O (2.73 to 3.27 Å long, and changing most at 2.75).", "For the three strongest lines above 50 cm⁻¹, the sites with at least 15% of the kinetic energy are: O3 (67%) and O1 (15%) in the A line at 407 cm⁻¹; O2 (41%), O4 (24%) and Si (17%) in the A line at 548 cm⁻¹; O1 (38%), Si (30%) and O3 (18%) in the A line at 700 cm⁻¹. An element's sites are numbered in the structure's order.", "Polar modes are given at their transverse frequencies, with only the Raman area that is scattered within about 15 cm⁻¹ of those. Their longitudinal and oblique waves scatter at other frequencies, up to 1079 cm⁻¹, and are left out of the lines, the total and the shares."]}, "run_times": {"this_property": ["r²SCAN DFPT Γ-point phonons, permittivity and Born charges with their ground state (22 atoms, 32 k-points, further k-points of its own for the field's response): 43 s on 16 vCPUs (AMD EPYC).", "r²SCAN DFPT Raman tensors and χ⁽²⁾ with their ground state (22 atoms, 18 k-points, 48-point k-mesh for the density and further k-points of its own for the field's response): 61 s on 16 vCPUs (Intel Xeon).", "Together these used 28 vCPU-minutes."]}}